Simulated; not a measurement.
{"formula": "CaLa2In3Te6", "space_group": "C2/m", "property": "relaxed structure and formation energy", "method": {"name": "r²SCAN+rVV10", "program": "dft"}, "notes": ["A learned potential took the relaxation's first steps, and DFT finished it. No distortion of lower symmetry was looked for, except any that an order of spins or orbitals brings, so the crystal may be unstable against one.", "The values with spin–orbit coupling rest on a further run, with no atom moved. All the others leave it out.", "The hull is built from a list of measured and predicted phases of these elements, in the same method. Most of those were relaxed by a learned potential and then loosely by DFT, which in a few left the potential's cell as it was.", "The states at the Fermi level are averaged over about 0.1 eV.", "A label such as In1 counts that element's sites, in the structure's order.", "Our list of phases has no other structure of this formula, so none was compared."], "structure": {"cell": {"a": 20.354, "b": 4.523, "c": 9.379, "beta": 106.46}, "sites": [["Ca", "2a", 0, 0, 0], ["La", "4i", 0.3355, 0, 0.6725], ["In", "2c", 0, 0, 0.5], ["In", "4i", 0.3356, 0, 0.1662], ["Te", "4i", 0.164, 0, 0.0859], ["Te", "4i", 0.1689, 0, 0.5755], ["Te", "4i", 0.4978, 0, 0.756]], "relaxed_in": "r²SCAN+rVV10", "before_relaxation": {"source": "a calculated one from the Alexandria database", "space_group": "C2/m", "cell": {"a": 20.579, "b": 4.577, "c": 9.475, "beta": 106.38}, "sites": [["Ca", "2a", 0, 0, 0], ["La", "4i", 0.3353, 0, 0.6726], ["In", "2c", 0, 0, 0.5], ["In", "4i", 0.3357, 0, 0.1664], ["Te", "4i", 0.1631, 0, 0.0887], ["Te", "4i", 0.17, 0, 0.5723], ["Te", "4i", 0.4965, 0, 0.7575]]}}, "values": {"formation_energy_eV_per_atom": -1.141, "energy_above_hull_meV_per_atom": 139, "cohesive_energy_eV_per_atom": 3.94, "band_gap_eV": 0.0, "states_at_fermi_level_per_eV_per_atom": 0.39, "unenhanced_sommerfeld_coefficient_mJ_per_K2_per_mol_of_atoms": 0.93, "density_g_per_cm3": 5.73, "volume_Å3_per_atom": 34.5, "magnetic_order": "none", "formation_energy_with_spin_orbit_eV_per_atom": -1.135, "band_gap_with_spin_orbit_eV": 0.0, "states_at_fermi_level_with_spin_orbit_per_eV_per_atom": 0.39, "dimensions_of_bonding": 3, "is_polar": false, "nearest_neighbours_Å": {"La–Te": 3.17, "Ca–Te": 3.2, "In–Te": 3.26}, "neighbours": {"Ca": "6 Te (2 at 3.20 and 4 at 3.21 Å) [CaTe₆ octahedron]", "La": "6 Te at 3.17 to 3.25 Å [LaTe₆ octahedron]", "In1 and In2": "6 Te at 3.26 to 3.36 Å [InTe₆ octahedron, angles 85 to 94°]", "Te1": "2 La at 3.20 Å, 1 Ca at 3.20 Å and 3 In (2 at 3.27 and 1 at 3.36 Å)", "Te2": "3 La (2 at 3.23 and 1 at 3.25 Å) and 3 In (1 at 3.31 and 2 at 3.33 Å)", "Te3": "1 La at 3.17 Å, 2 Ca at 3.21 Å and 3 In (1 at 3.26 and 2 at 3.31 Å)"}, "lowest_mixture_of_other_formulas": [{"formula": "LaInTe2", "space_group": "Amm2", "share_of_atoms": 0.667, "formation_energy_eV_per_atom": -1.328, "structure_is_from": "Alexandria"}, {"formula": "CaTe", "space_group": "Fm-3m", "share_of_atoms": 0.167, "formation_energy_eV_per_atom": -1.927, "structure_is_from": "the Materials Project"}, {"formula": "InTe", "space_group": "R3m", "share_of_atoms": 0.167, "formation_energy_eV_per_atom": -0.439, "structure_is_by_analogy": true}], "energy_above_that_mixture_meV_per_atom": 139}, "notes_on_the_results": {"notes": ["Through its 6 Te, Ca shares edges with 2 Ca, 4 La and 6 In, and corners with 6 In. Through its 6 Te, La shares edges with 2 Ca, 4 La and 6 In, and corners with 6 In. Through its 6 Te, In1 shares edges with 2 Ca, 4 La and 6 In, and corners with 4 Ca and 2 La. Through its 6 Te, In2 shares edges with 2 Ca, 4 La and 6 In, and corners with 1 Ca and 5 La.", "The formation energy is relative to fcc Ca, double hcp La, fcc In and trigonal Te.", "No lower state came from starting with parallel spins."], "on_the_method": {"known_error": "On compounds with a large volume per atom in our tests, it missed measured formation enthalpies by 0.06 eV per atom and volumes by 1.7% on average. Its competing phases and elements may have used any of our builds. Put on one zero, their energies agreed within 0.13 meV per atom in nine of ten, but about one magnetic run in fifty ended in another state."}}, "run_times": {"relaxation_and_ground_state": ["The learned potential PET-MAD, first guess at the structure, which DFT may not use (12 atoms): 14 s on 4 vCPUs (AMD EPYC).", "r²SCAN+rVV10 single point (12 atoms, 24 k-points, spin-polarised): 24 s on 4 vCPUs (Intel Xeon).", "r²SCAN+rVV10 single point, 3 runs (12 atoms, 96 k-points, light settings): from 8 s to 24 s (both of those: spin-polarised) on 16 vCPUs, summing to 42 s.", "r²SCAN+rVV10 relaxation, 2 runs (12 atoms): 12 s (240 k-points, 2 steps) and 15 s (96 k-points, 6 steps) on 16 vCPUs (AMD EPYC).", "r²SCAN+rVV10 single point with band energies (12 atoms, 135 k-points, bands at 178 k-points): 17 s on 16 vCPUs (AMD EPYC).", "r²SCAN+rVV10 single point with density of states (12 atoms, 60 k-points, 480-point k-mesh for the density of states): 30 s on 16 vCPUs (Intel Xeon).", "r²SCAN+rVV10+SOC single point with density of states (12 atoms, 60 k-points, 480-point k-mesh for the density of states): 2.1 min on 16 vCPUs (Intel Xeon).", "Together these used 67 vCPU-minutes."]}}